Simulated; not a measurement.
{"formula": "MgAg4Sb", "space_group": "C2/m", "property": "Bader charges", "method": {"name": "r²SCAN, with Bader's analysis of the density", "program": "our DFT code", "known_error": "In our tests on over 100 crystals, our DFT code's and VASP's mean charges of an element differed by 0.01 e in the median, and by about 0.3 e at most, in perchlorates, where our DFT code's match a calculation with all the electrons."}, "notes": ["Sites are numbered by element in the order of the structure's list, and are given only where an element's atoms differ by 0.05 e or more.", "A Bader charge is not an oxidation state: in a salt it's usually smaller, and in an alloy it also counts how the atoms share the space.", "Our own script averages the atoms' charges, and gives any maximum of the density on a bond between two like atoms of a non-metal or metalloid to those atoms.", "Electrons between the atoms, as in an electride, count as an atom's unless the density has a maximum there.", "The values leave out spin–orbit coupling."], "structure": {"cell": {"a": 5.207, "b": 9.094, "c": 5.068, "beta": 107.92}, "sites": [["Mg", "2a", 0, 0, 0], ["Ag", "4g", 0, 0.3228, 0], ["Ag", "4h", 0, 0.1655, 0.5], ["Sb", "2d", 0, 0.5, 0.5]], "relaxed_in": "r²SCAN", "starting_structure": "a calculated one from the Alexandria database"}, "values": {"mean_charges_e": {"Mg": 1.56, "Ag": -0.31, "Sb": -0.33}, "charges_of_unlike_sites_e": {"Ag1": -0.38, "Ag2": -0.24}, "mean_basin_volumes_Å3": {"Mg": 6.6, "Ag": 20.5, "Sb": 25.5}}, "ground_state": {"method": "r²SCAN", "program": "our DFT code", "energy_above_hull_meV_per_atom": 123, "magnetic_order": "none"}, "run_times": {"this_property": ["Our DFT code, r²SCAN single point with Bader charges (6 atoms, 768 k-points): 28 s on 4 vCPUs (AMD EPYC)."]}}